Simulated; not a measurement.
{"formula": "AgTcO4", "space_group": "I4_1/a", "property": "large polarons", "method": {"name": "r²SCAN, by Fröhlich's model and Feynman's solution of it, from the band masses, the Born charges and the vibrations at Γ", "program": "dft", "known_error": "In our tests on six simple semiconductors and halides, the electrons' coupling lay within 20% of the value that follows from measurements in five (listed by Devreese, arXiv:cond-mat/0004497) and was half of it in CuCl (whose measured phonon we took from memory), and holes, edges of d or f bands and compounds of Pb, Bi or Po weren't tested."}, "notes": ["Masses are in electron masses, at the polar phonons' energy from each band edge, and α is the Fröhlich coupling. The model leaves out short-range forces, which can trap a carrier whatever its α.", "Here k is in the reciprocal vectors of the cell that is given.", "The remaining notes are on the crystal's structure and ground state.", "r²SCAN puts Cu's and Ag's filled d levels too high, so such a compound's gap is typically 0.8 to 1.5 eV too narrow, and can close."], "values": {"electron_frohlich_coupling": 2.25, "electron_polaron_binding_meV": 67, "electron_polaron_mass_m_e": 1.9, "hole_frohlich_coupling": 3.36, "hole_polaron_binding_meV": 104, "hole_polaron_mass_m_e": 6.7, "mean_longitudinal_polar_phonon_meV": 29}, "structure": {"origin_choice": 2, "cell": {"a": 5.292, "c": 11.596}, "sites": [["Ag", "4a", 0, 0.25, 0.125], ["Tc", "4b", 0, 0.25, 0.625], ["O", "16f", 0.1358, 0.0168, 0.7085]], "relaxed_in": "r²SCAN", "starting_structure": "a measured one from the Crystallography Open Database"}, "ground_state": {"method": "r²SCAN", "program": "dft", "energy_above_hull_meV_per_atom": 0, "magnetic_order": "none"}, "notes_on_the_results": {"notes": ["ε∞ is 5.11 and ε₀ is 8.98, and 1/ε∞ − 1/ε₀, as a mean over directions, is 0.0842. The longitudinal polar modes that screen most lie between 13 and 114 meV. One mean stands for them only roughly.", "Electrons, at a point near k = (0, 0, 0.52): the conductivity mass is 1.2, and α uses ⟨√m⟩² = 1.2. Summed over the polar modes, α is 2.25, and with a mean phonon of 29 meV the length √(ħ/2mω) is 10.4 Å. The polaron is bound by 67.2 meV, and its mass is 1.9.", "Holes, at a point near k = (0.16, 0.35, 0): the conductivity mass is 2.2, and α uses ⟨√m⟩² = 2.8. Summed over the polar modes, α is 3.36, and with a mean phonon of 29 meV the length √(ħ/2mω) is 6.8 Å. The polaron is bound by 104 meV, and its mass is 6.7. With the band's anisotropy, the coupling is taken to add to the polaron's mass as α = 4.45 would in a round band. By direction and band, the masses run from about 1.1 to 11 or more, so one mass stands for them only roughly."]}, "run_times": {"this_property": ["r²SCAN DFPT Γ-point phonons, permittivity and Born charges with their ground state (12 atoms, 5×5×5 k-mesh, further k-points of its own for the field's response): 40 s on 16 vCPUs (Intel Xeon).", "r²SCAN single point with band energies, 3 runs (12 atoms, 75 k-points): from 6 s (bands at 1 k-point) to 20 s (bands at 99 k-points) on 4 vCPUs (Intel Xeon), summing to 32 s.", "r²SCAN single point with band energies (12 atoms, 75 k-points, bands at 197 k-points): 6 s on 16 vCPUs (AMD EPYC).", "Together these used 14 vCPU-minutes."]}}